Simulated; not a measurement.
{"material": "anatase TiO₂ with 2 Y for Ti and 1 W for Ti in 16 formula units, in the lowest arrangement found, stress-free", "wanted": "its permittivity, soft modes and gap, as a capacitor's dielectric", "series": ["anatase TiO₂ with 2 Y for Ti in 16 formula units, made neutral, in the lowest arrangement found, stress-free: what makes it neutral changes", "anatase TiO₂ with n times 2 Y for Ti and 1 W for Ti, in the lowest arrangement found, stress-free: the share changes", "anatase TiO₂ with 2 M for Ti and 1 W for Ti in 16 formula units, in the lowest arrangement found, stress-free: M changes", "anatase TiO₂ with 2 Y for Ti and 1 M for Ti in 16 formula units, in the lowest arrangement found, stress-free: M changes"], "method": "Plane-wave PAW DFT in VASP 6.6.1 (a patched build, r10), at 0 K and without spin, in a neutral periodic cell, Ti₁₃Y₂WO₃₂. It has a cutoff of 600 eV, mostly the GW potentials, a correction for Pulay stress, and 4 k-points, moved a quarter of a step off Γ. The learned potential PET-MAD relaxed all 23 distinct arrangements of the added and missing atoms. It then searched for distortions from 197 shaken starts, and PBEsol relaxed its lowest 4 minima and went on from the lowest. The arrangements had two searches, of which the second and longer favoured symmetric ones, and replaced the first only if PBEsol put it 3 meV per formula unit lower. As the cell repeats, its added W and Y atoms form endless rows of sites under 4 Å apart. Each functional relaxed the atoms and the lattice itself, and went on downhill wherever a vibration at Γ was unstable, alone or with a strain, whose stiffness was taken from the learned potential. So only distortions with this cell's period were tried. Force constants are by central differences: along all 141 directions in PBEsol, and along the soft and polar ones (22 in r²SCAN+rVV10 and 32 in the LDA) in the others, with PBEsol's between the rest. Optical permittivities and Born charges are by perturbation theory, which VASP doesn't have for meta-GGAs. So each permittivity that is labelled r²SCAN+rVV10 has that functional's structure and forces, but PBEsol's optical part and Born charges on that structure. For fields of 1 MV/cm, the atoms are relaxed at fixed strain under the field's forces on their zero-field Born charges, with the symmetry that the field leaves. Gaps are on a finer mesh through Γ. A hybrid's is for the r²SCAN+rVV10 structure, as PBEsol's gap there plus the hybrid's change from it on a coarse mesh. The dielectric-dependent hybrid is PBE0 with its share of exact exchange set to 1 over PBEsol's mean optical permittivity there.", "definitions": "Permittivities are relative and at fixed strain, for one domain with classical ions at 0 K, and have no part from moving walls, hopping defects or carriers. a, b and c are the conventional axes of the ideal anatase structure, as this cell deforms them. Where it shears them, values along a, b and c are along the three perpendicular directions that lie nearest to them. A mean is a third of the trace. A numerical range is for every force constant being 0.1 eV/Å² stiffer or softer, and a permittivity is given as over a value where a direction that carries a dipole is too flat to resolve. The permittivity between two fields is the change in electric displacement over the change in field, each applied to the relaxed cell. An axis's soft mode is the lowest transverse vibration that gives at least a tenth of the ions' permittivity along it, or else the one that gives most. Where several give about a tenth, a slight change in the forces can change which that is. A negative frequency is an imaginary one. A polar distortion is one that allows a polarisation which the ions on their ideal sites wouldn't, and may be only a dopant's off-centring. Shifts are from the nearest ideal sites, less the anions' mean shift. Their polarisation has no part from the electrons, and includes that of the atoms that move around a dopant or vacancy, which isn't ferroelectricity. Space groups hold within 0.012 Å, and coordinations are Hoppe's effective ones. A cell's framework is the bonds of the cations on Ti's sites, up to 1.3 times each one's mean length. The cell counts as its phase while it keeps most of the ideal framework's bonds, gains few others, and keeps roughly its shape, so it may be tilted, distorted, or rebuilt around a dopant.", "known_errors": ["Against measurements, where the first method is judged by marks that were set beforehand. In these checks alone, a cell with any polar distortion counts as having a 1/ε of 0, since none of the measured crystals is ferroelectric.", "1/ε of rutile, anatase, SnO₂ and GeO₂ at room temperature, in r²SCAN+rVV10, PBEsol and the LDA: 7 values are off by a mean 27%, 31% and 21%, or with signs −23%, −31% and −19% (mark 20%). That misses.", "1/ε of rutile, titanates and BaZrO₃ under 50 K, in r²SCAN+rVV10, PBEsol and the LDA: 6 values are off by a mean 32%, 49% and 31%, or with signs −27%, −49% and −2.7% (mark 20%). That misses.", "1/ε between undoped oxides or their axes, in r²SCAN+rVV10, PBEsol and the LDA: 20 changes are off by 23%, 24% and 26% of their mean size (mark 50%); the sign is right in 20, 20 and 20 of 20 (mark 80%). That passes. Scored again afterwards, with each polar cell's own permittivity: 20 changes are off by 24%, 26% and 26% of their mean size; the sign is right in 20, 19 and 20 of 20.", "1/ε with doping or alloying, in rutile, perovskites and MgO, where Al in rutile has only a sign, in r²SCAN+rVV10, PBEsol and the LDA: 7 changes are off by 132%, 122% and 136% of their mean size (mark 50%); the sign is right in 8, 5 and 7 of 10 (mark 80%). That misses. Scored again afterwards, with each polar cell's own permittivity: 7 changes are off by 62%, 72% and 63% of their mean size; the sign is right in 8, 6 and 7 of 10.", "SrTiO₃'s permittivity between ±1 MV/cm at room temperature, from a fit that is probably extrapolated, and which of two directions in rutile a field lowers more, in r²SCAN+rVV10, PBEsol and the LDA: 1 value is off by 39%, 54% and 17%, or with signs 39%, 54% and 17% (mark 30%); the sign is right in 1, 1 and 1 of 1 (mark 100%). That misses.", "Undoped oxides' soft modes at room temperature, in r²SCAN+rVV10, PBEsol and the LDA: 11 values are off by a mean 17%, 27% and 15%, or with signs −14%, −27% and −9% (mark 15%). That misses.", "Undoped oxides' lattice constants at room temperature, in r²SCAN+rVV10, PBEsol and the LDA: 12 values are off by a mean 0.2%, 0.3% and 1.2%, or with signs −0.2%, −0.3% and −1.2% (mark 0.5%). That passes.", "Undoped oxides' optical permittivity, which for the first method is PBEsol's on its structure, in r²SCAN+rVV10, PBEsol and the LDA: 7 values are off by a mean 15%, 16% and 15%, or with signs 15%, 16% and 15% (mark 10%). That misses.", "Undoped oxides' gaps, mostly optical ones, in HSE06, the dielectric-dependent hybrid, r²SCAN+rVV10, PBEsol and the LDA: 18 values are off by a mean 8%, 6%, 29%, 42% and 40%, or with signs −2.6%, 3.0%, −29%, −42% and −40% (mark 10%); 11 changes are off by 38%, 20%, 38%, 48% and 43% of their mean size (mark 50%); the sign is right in 10, 11, 10, 9 and 10 of 11 (mark 80%). That passes.", "A ferroelectric cell's permittivity is that of one frozen domain. So a dopant or strain that makes it more polar can lower it here, and yet raise it at room temperature, by bringing the Curie point nearer. No such permittivity has a check against measurements.", "A finer k-mesh moved a soft mode's force constant by up to 0.1 eV/Å² in rutile, anatase and SrTiO₃, which is about 3% of a permittivity of 100, and 30% of one of 1,000. Equivalent axes can differ by as much. Four cases were repeated whole on finer meshes, which moved their gaps by under 1%.", "In the first 63 repeats in Quantum ESPRESSO, with other potentials, PBEsol's 1/ε differed by a median 3%. Soft crystals differed more: KTaO₃'s permittivity was about 330 here and 2,500 there, and BaO's 109 and 75.", "A doped cell is one arrangement, and not an average over them. So the arrangement, and the cell's shape, can decide the sign of a change, and of a trend with the share.", "The learned potential slightly favours polar forms. Of the first 135 cells that were searched again from another seed, two ended lower, by 1 and 4 meV per formula unit. "], "doubts": ["Some of these results are doubtful; see the notes after them."], "static_permittivity_along_a_b_c": {"r²SCAN+rVV10": [48.3, 45.0, 22.3], "PBEsol": [52.6, 49.8, 23.4], "LDA": [46.5, 47.2, 22.1]}, "mean_static_permittivity": {"r²SCAN+rVV10": 38.6, "PBEsol": 41.9, "LDA": 38.6}, "optical_permittivity_along_a_b_c": {"PBEsol on the r²SCAN+rVV10 structure": [6.0, 6.2, 5.55], "PBEsol": [5.99, 6.21, 5.56], "LDA": [6.1, 6.32, 5.61]}, "along a (the most polarisable axis in PBEsol)": {"static_permittivity's_numerical_range": {"r²SCAN+rVV10": [47.4, 49.3], "PBEsol": [51.4, 53.9], "LDA": [45.6, 47.5]}, "permittivity_between_fields_of_±1_MV_per_cm": {"r²SCAN+rVV10": 48.4, "PBEsol": 52.1, "LDA": 78.0}, "polarisation_gained_in_each_field_uC_per_cm2": {"r²SCAN+rVV10": [4.29, 4.1], "PBEsol": [4.58, 4.46], "LDA": [9.74, 3.89]}, "energy_stored_in_each_field_J_per_cm3": {"r²SCAN+rVV10": [2.16, 2.03], "PBEsol": [2.29, 2.21], "LDA": [2.5, 1.92]}}, "soft_mode_along_a_b_c_per_cm": {"r²SCAN+rVV10": [246, 246, 304], "PBEsol": [237, 237, 294], "LDA": [249, 245, 287]}, "its_share_of_the_ions'_permittivity": {"r²SCAN+rVV10": [0.23, 0.16, 0.1], "PBEsol": [0.3, 0.11, 0.11], "LDA": [0.41, 0.25, 0.1]}, "the_cell's_lowest_and_highest_optical_vibration_per_cm": {"PBEsol": [56, 936]}, "gap_eV": {"r²SCAN+rVV10": 2.54, "PBEsol": 2.16, "LDA": 2.1, "HSE06": 3.66, "dielectric-dependent hybrid": 3.66}, "dielectric-dependent_hybrid's_share_of_exact_exchange": 0.169, "space_group": {"r²SCAN+rVV10": "P1, with a polar distortion", "PBEsol": "P1, with a polar distortion", "LDA": "P1, with a polar distortion"}, "a_b_c_A": {"r²SCAN+rVV10": [3.845, 3.774, 10.028], "PBEsol": [3.841, 3.772, 10.03], "LDA": [3.806, 3.745, 9.938]}, "angles_deg": {"r²SCAN+rVV10": [89.9, 90.2, 90.0], "PBEsol": [89.9, 90.2, 90.0], "LDA": [89.9, 90.2, 90.0]}, "volume_per_formula_unit_A3": {"r²SCAN+rVV10": 36.37, "PBEsol": 36.32, "LDA": 35.42}, "mean_polar_shift_of_Ti_along_a_b_c_A": {"r²SCAN+rVV10": [-0.013, -0.021, 0.002], "PBEsol": [-0.014, -0.022, 0.003], "LDA": [-0.011, -0.018, 0.0]}, "polarisation_of_the_ions'_shifts_by_formal_charges_uC_per_cm2": {"r²SCAN+rVV10": 6.9, "PBEsol": 6.9, "LDA": 6.0}, "what_explains_them_in_r²SCAN+rVV10": {"by_element": {"Ti": {"mean_bond_A": 1.938, "shortest_bond_A": 1.743, "coordination": 5.6, "largest_shift_A": 0.26, "mean_PBEsol_born_charge_along_a_b_c_e": [6.12, 6.3, 5.26]}, "W": {"mean_bond_A": 1.89, "shortest_bond_A": 1.777, "coordination": 5.6, "largest_shift_A": 0.3, "mean_PBEsol_born_charge_along_a_b_c_e": [6.81, 8.47, 7.48]}, "Y": {"mean_bond_A": 2.206, "shortest_bond_A": 2.118, "coordination": 5.8, "largest_shift_A": 0.09, "mean_PBEsol_born_charge_along_a_b_c_e": [4.32, 3.97, 4.42]}, "O": {"largest_shift_A": 0.68, "mean_PBEsol_born_charge_along_a_b_c_e": [-2.97, -3.07, -2.65]}}, "framework's_bonds": {"ideal": 96, "lost": 2, "new": 0}, "valence_edge": {"over_the_mean_potential_at_the_oxygen_cores_eV": 122.41, "elements'_shares": {"O": 0.95}}, "conduction_edge": {"over_the_mean_potential_at_the_oxygen_cores_eV": 124.95, "elements'_shares": {"Ti": 0.91}}}, "changes": {"from": "anatase TiO₂, stress-free", "1000 over the mean static permittivity": {"r²SCAN+rVV10": 4.9, "PBEsol": 4.6, "LDA": 3.5, "methods_agree_on_the_sign": "yes"}, "the permittivity between fields of ±1 MV/cm along the most polarisable axis": {"r²SCAN+rVV10": -8.9, "PBEsol": -10.5, "LDA": 24.9, "methods_agree_on_the_sign": "no"}, "the gap, in eV": {"r²SCAN+rVV10": -0.01, "PBEsol": 0.02, "LDA": -0.01, "HSE06": -0.03, "dielectric-dependent hybrid": 0.16, "methods_agree_on_the_sign": "no"}}, "r²SCAN+rVV10_structure": {"cell_A": [[7.689, -0.002, -0.014], [-0.002, 7.547, 0.004], [-0.017, 0.006, 10.028]], "fractional_positions": {"Ti": "0.0007 0.9946 0.9812; 0.2643 0.2545 0.5162; 0.2518 0.9995 0.7471; 0.2545 0.7531 0.5027; 0.0010 0.7366 0.2732; 0.2338 0.5060 0.7445; 0.5002 0.9818 0.9816; 0.7448 0.2540 0.5164; 0.7453 0.9996 0.7476; 0.4991 0.4915 0.9753; 0.7516 0.7527 0.5027; 0.5007 0.7485 0.2619; 0.7361 0.5058 0.7450", "W": "0.0009 0.2352 0.2774", "Y": "0.9995 0.5015 0.0031; 0.5007 0.2509 0.2403", "O": "0.0009 0.9997 0.2753; 0.2410 0.2498 0.7048; 0.0011 0.2607 0.4713; 0.2472 0.0045 0.9427; 0.2455 0.0006 0.5444; 0.0011 0.2145 0.0791; 0.2380 0.2610 0.3142; 0.9999 0.9903 0.7908; 0.0009 0.4941 0.2284; 0.2565 0.7547 0.7018; 0.0013 0.7393 0.4657; 0.2594 0.4965 0.9326; 0.2586 0.5040 0.5431; 0.0005 0.7845 0.0738; 0.2502 0.7462 0.3050; 0.9995 0.5113 0.7722; 0.5008 0.9677 0.1817; 0.7591 0.2501 0.7051; 0.5023 0.2442 0.4758; 0.7534 0.0046 0.9427; 0.7581 0.0004 0.5448; 0.4997 0.2514 0.0218; 0.7643 0.2610 0.3131; 0.4999 0.0100 0.7805; 0.4996 0.5327 0.1777; 0.7424 0.7545 0.7020; 0.5015 0.7580 0.4557; 0.7389 0.4965 0.9340; 0.7421 0.5039 0.5429; 0.4999 0.7508 0.9838; 0.7517 0.7457 0.3050; 0.4998 0.4915 0.7721"}}, "notes_on_the_results": {"doubts": ["In the LDA a field of 1 MV/cm seems to switch the cell to another polarisation or form, which may even lie slightly lower, so the permittivity between the fields includes that jump, and may not be reversible.", "In r²SCAN+rVV10, PBEsol and the LDA the cell is polar, so its permittivity may be a frozen ferroelectric's, and far from that at room temperature."]}, "run_times": ["a search with the learned potential PET-MAD (48 atoms): 272 s on 16 vCPUs (Intel Xeon).", "a search with the learned potential PET-MAD (48 atoms): 274 s on 32 vCPUs (Intel Xeon).", "PBEsol relaxation in VASP, 5 runs (48 atoms): 265 to 469 s each on 32 vCPUs (AMD EPYC, Intel Xeon).", "PBEsol forces on displaced atoms in VASP, 11 runs (48 atoms): 1,844 to 3,178 s each on 32 vCPUs (AMD EPYC, Intel Xeon).", "r²SCAN+rVV10 relaxation in VASP, 2 runs (48 atoms): 798 to 1,561 s each on 32 vCPUs (AMD EPYC, Intel Xeon).", "PBEsol permittivity and Born charges by perturbation theory in VASP, 2 runs (48 atoms): 1,740 to 1,935 s each on 32 vCPUs (AMD EPYC).", "r²SCAN+rVV10 forces on displaced atoms in VASP, 6 runs (48 atoms): 944 to 2,656 s each on 32 vCPUs (AMD EPYC, Intel Xeon).", "r²SCAN+rVV10 relaxation under constant forces in VASP, 3 runs (48 atoms): 885 to 1,582 s each on 32 vCPUs (AMD EPYC, Intel Xeon).", "r²SCAN+rVV10 levels on a fine mesh in VASP (48 atoms): 1,273 s on 32 vCPUs (Intel Xeon).", "PBEsol relaxation under constant forces in VASP, 2 runs (48 atoms): 316 to 433 s each on 32 vCPUs (AMD EPYC, Intel Xeon).", "PBEsol levels on a fine mesh in VASP, 2 runs (48 atoms): 816 to 1,234 s each on 32 vCPUs (AMD EPYC, Intel Xeon).", "LDA relaxation in VASP (48 atoms): 533 s on 32 vCPUs (AMD EPYC).", "LDA forces on displaced atoms in VASP, 5 runs (48 atoms): 379 to 2,353 s each on 32 vCPUs (AMD EPYC, Intel Xeon).", "LDA permittivity and Born charges by perturbation theory in VASP (48 atoms): 3,258 s on 32 vCPUs (AMD EPYC).", "LDA relaxation under constant forces in VASP, 2 runs (48 atoms): 469 to 1,178 s each on 32 vCPUs (AMD EPYC).", "LDA levels on a fine mesh in VASP (48 atoms): 787 s on 32 vCPUs (AMD EPYC).", "HSE06 single point in VASP (48 atoms): 1,950 s on 32 vCPUs (AMD EPYC).", "dielectric-dependent hybrid single point in VASP (48 atoms): 1,235 s on 32 vCPUs (Intel Xeon)."]}